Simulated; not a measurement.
{"formula": "CrOCl", "space_group": "Pmmn", "property": "the elastic constants, and the bulk, shear and Young's moduli", "method": {"name": "small strains, starting from the crystal as relaxed in PBEsol", "program": "our DFT code", "run_in": "PBEsol", "as_run": ["Our DFT code strained the relaxed crystal, in PBEsol."], "by_quantity": ["bulk modulus: PBEsol, Hill's mean"], "in_general": "The cell is strained slightly along each independent direction, its atoms are relaxed, and the elastic constants are read from the stresses, in the ground state's own method and magnetic order. The moduli are Hill's means for a dense polycrystal at 0 K. They say how a perfect crystal gives at first, and nothing of when it yields or breaks. Our DFT code, VASP or ABINIT gives the forces and stresses, and our own scripts fit the constants to them. Outside our DFT code they also relax the atoms, and they correct VASP's stress for its cutoff."}, "notes": ["Our DFT code strained the relaxed crystal, in PBEsol."], "caution": "Some of these results are doubtful; see the notes after them.", "structure": {"origin_choice": 2, "cell": {"a": 3.128, "b": 3.84, "c": 8.176}, "sites": [["Cr", "2a", 0.25, 0.25, 0.1022], ["O", "2b", 0.25, 0.75, 0.0531], ["Cl", "2b", 0.25, 0.75, 0.6921]], "relaxed_in": "PBEsol", "starting_structure": "a calculated one from the Materials Project"}, "values": {"bulk_modulus_in_GPa": 26, "shear_modulus_in_GPa": 18, "Young's_modulus_in_GPa": 44}, "notes_on_the_results": {"notes": ["Elastic constants in GPa (atoms relaxed under strains of about 1%, x along a and y in the plane of a and b, averaged over magnetic domains): C₁₁ = 130, C₁₂ = 20.5, C₁₃ = 2.1, C₂₂ = 238, C₂₃ = 1.5, C₃₃ = 5.1, C₄₄ = 2.0, C₅₅ = 2.3, C₆₆ = 38.6.", "A polycrystal, by Hill's mean: bulk modulus 25.9 GPa, shear modulus 17.9 GPa, Young's modulus 43.7 GPa, Poisson's ratio 0.22. The crystal is so anisotropic that the mean is only a rough guide, since Reuss's and Voigt's bounds put the bulk modulus between 5.0 and 46.8 GPa and the shear modulus between 4.0 and 31.8 GPa."]}, "run_times": {"this_calculation": ["Our DFT code, PBEsol relaxation in a fixed cell for the elastic constants, 9 runs (12 atoms, 96 k-points, spin-polarised): from 4 s (1 step) to 14 s (5 steps) on 16 vCPUs, summing to 76 s."]}}